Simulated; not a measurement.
{"formula": "Na2LiAlH6", "space_group": "Fm-3m", "property": "electric field gradients and quadrupole couplings", "method": {"name": "r²SCAN", "program": "dft", "known_error": "In our tests on 74 crystals, 83 quadrupole couplings of various elements lay typically 10% from the measured ones, and within 25% four times in five, though small ones can be far off."}, "notes": ["The gradients are for atoms at rest. Vzz is the tensor's principal value of largest size. A coupling is the size of eQVzz/h, for the isotope's tabulated quadrupole moment Q (Stone, IAEA, INDC(NDS)-0833, 2021).", "Our tests had no ²H.", "The remaining notes are on the crystal's structure and ground state.", "The gap in r²SCAN is typically 20 to 30% too narrow, by our tests."], "structure": {"cell": {"a": 7.29}, "sites": [["Na", "8c", 0.25, 0.25, 0.25], ["Li", "4a", 0, 0, 0], ["Al", "4b", 0.5, 0.5, 0.5], ["H", "24e", 0.2617, 0, 0]], "relaxed_in": "r²SCAN", "starting_structure": "a calculated one from the Materials Project"}, "values": {"sites": {"Na": {"Vzz_1e21_V_per_m2": 0.0}, "Li": {"Vzz_1e21_V_per_m2": 0.0}, "Al": {"Vzz_1e21_V_per_m2": 0.0}, "H": {"Vzz_1e21_V_per_m2": 0.75, "asymmetry": 0.0, "Vzz_axis": "along ⟨100⟩ (along its bonds to Al and Li)", "isotope": "2H", "quadrupole_coupling_size_MHz": 0.052, "highest_NQR_line_MHz": 0.039}}}, "ground_state": {"method": "r²SCAN", "program": "dft", "energy_above_hull_meV_per_atom": 0, "magnetic_order": "none"}, "notes_on_the_results": {"notes": ["Among the atoms of H, Vzz lies along 3 different directions."]}, "run_times": {"this_property": ["r²SCAN single point with electric field gradients (10 atoms, 7×7×7 k-mesh): 2 s on 4 vCPUs (AMD EPYC)."]}}